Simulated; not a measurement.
{"formula": "CaSiN2", "space_group": "Pbca", "property": "point defect", "of": {"defect": "Ni on Ca's site", "site": ["Ca", "8c", 0.241, 0.509, 0.5651]}, "method": {"name": "HSE06 supercell at one k-point, with the atoms held where r²SCAN left them after a search in PBEsol, and corrected for its size", "program": "VASP 6.6.1, with our DFT code for the band gap and the permittivities, and pydefect 0.10.1 for the correction", "known_error": "Twelve levels of V to Ni in five semiconductors, none an oxide or halide, lay 0.2 eV too near the valence band on average and up to 0.75."}, "notes": ["Where Ni has a partly filled d or f shell, its levels are less sure, since its structures and spins come from semilocal functionals, and a hybrid too can misplace such a shell.", "An electron that might trap itself beside it wasn't sought. Only the nearest neighbours are listed, so longer bonds may be left out.", "The remaining notes are on the crystal's structure and ground state.", "A real form can lie above another if it is made at high pressure or temperature. DFT can also misrank two forms, as r²SCAN puts rutile above anatase, and hcp Co above bcc.", "The gap in r²SCAN is typically 20 to 30% too narrow, by our tests."], "caution": "Some of these results are doubtful; see the notes after them.", "structure": {"cell": {"a": 5.121, "b": 10.196, "c": 14.788}, "sites": [["Ca", "8c", 0.1521, 0.2257, 0.1875], ["Ca", "8c", 0.241, 0.509, 0.5651], ["Si", "8c", 0.1837, 0.23, 0.4373], ["Si", "8c", 0.2272, 0.5163, 0.812], ["N", "8c", 0.0949, 0.5232, 0.2156], ["N", "8c", 0.1486, 0.7231, 0.0354], ["N", "8c", 0.1953, 0.5732, 0.4091], ["N", "8c", 0.2234, 0.1799, 0.8382]], "relaxed_in": "r²SCAN", "starting_structure": "a measured one from the Crystallography Open Database"}, "values": {"host_band_gap_eV": 4.75, "stable_charges": [0, -1, -2], "transition_levels": [{"charges": "0/-1", "above_valence_band_eV": 2.07, "below_conduction_band_eV": 2.67}, {"charges": "-1/-2", "above_valence_band_eV": 3.41, "below_conduction_band_eV": 1.34}]}, "ground_state": {"method": "r²SCAN", "program": "our DFT code", "energy_above_hull_meV_per_atom": 14, "magnetic_order": "none"}, "notes_on_the_results": {"notes": ["Charges from +2 to −4 were calculated, in a supercell of 128 atoms whose images lie 10.2 Å apart. There, at one mean-value k-point, away from Γ, VASP relaxed 40 defect structures with PBEsol, and then, with r²SCAN, the best at each charge that the defect held. A relaxation stops, often at its first step in the second functional, once it is predicted to gain under 4 meV more in the first or 8 meV in the second, and that gain is counted. One that runs out of steps may have up to 50 meV left. The size correction (after Kumagai and Oba) uses a static permittivity of 10.9 to 17.4 by axis. Of two sites it is on the one that is lowest at a charge of 0, by 0.19 eV in PBEsol. Its other charges were started only there, and on another site its levels may differ.", "VASP then ran HSE06 on seven of the defect's structures and on the perfect cell, with the atoms held. Those are the states that were stable in r²SCAN or might become so, with any other spin that lay lowest in PBEsol but that neither of the two could hold, and the hybrid hasn't tested any other charge. The valence-band top is the perfect cell's highest level, moved by r²SCAN's step from its k-point to the true top, and the gap of 4.7 eV is HSE06's by our DFT code.", "As the Fermi level rises through the gap, the defect's charge goes from 0 to −1, then −2. (0/−1) lies 2.07 eV above the valence-band top and 2.67 eV below the conduction-band bottom. (−1/−2) lies 3.41 eV above the valence-band top and 1.34 eV below the conduction-band bottom. No positive state was found to be stable in the gap.", "Counting from the valence-band top, the study from r²SCAN's energies, in the same gap, has (+2/0) unsettled at 0.20 eV; (0/−1) at 2.14 eV; (−1/−2) at 3.07 eV; (−2/−4) at 4.68 eV.", "At a charge of 0, with two unpaired electrons and 88% of the atoms' spin on one Ni, it has 4 N at 2.04 to 2.41 Å, where Ca had 5 N at 2.40 to 2.81 Å (of which 1 N is now 3.31 Å away), and lies 0.4 Å off the site. At a charge of −1, with one unpaired electron and 95% of the atoms' spin on one Ni, it has 3 N at 1.99 to 2.07 Å, where Ca had 5 N at 2.40 to 2.81 Å (of which 2 N are now 3.09 to 3.42 Å away), and lies 0.8 Å off the site, and one Ca atom has moved 0.8 Å towards the defect's site. At a charge of −2, it has 2 N at 1.93 Å, where Ca had 5 N at 2.40 to 2.81 Å (of which 3 N are now 2.99 to 3.70 Å away), and lies 1.2 Å off the site, and one Ca atom has moved 1.3 Å towards the defect's site.", "HSE06 often makes so wide a gap too narrow, by a few tenths of an eV or, in the widest, by over 2 eV, so levels may lie further from one edge or both than is given, and one just inside the true gap may be missed.", "The remaining notes are on the crystal's structure and ground state.", "The crystal lies 14 meV per atom above another structure of this formula, one from our own calculations in space group P2_12_12_1."]}, "run_times": {"this_property": ["Our DFT code, r²SCAN single point (64 atoms, 16 k-points): 15 s on 16 vCPUs (AMD EPYC).", "Our DFT code, HSE06 single point with band energies (64 atoms, 8 k-points, bands at 1 k-point): 3.4 min on 32 vCPUs (AMD EPYC).", "Our DFT code, r²SCAN single point with band energies (64 atoms, 30 k-points, bands at 4 k-points): 25 s on 16 vCPUs (AMD EPYC).", "Our DFT code, r²SCAN DFPT Γ-point phonons, permittivity and Born charges with their ground state (64 atoms, 16 k-points, further k-points of its own for the field's response): 5.7 min on 16 vCPUs (AMD EPYC).", "pydefect, finite-size charge corrections, 47 runs: 2 to 4 s each on 4 vCPUs (AMD EPYC), summing to 2.5 min.", "Its runs, timed or not, include those on the perfect crystal, and the semilocal search for the defect's structures."]}}